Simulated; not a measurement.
{"formula": "TiCrRuAl", "space_group": "F-43m", "property": "magnetocrystalline anisotropy and orbital moments", "method": {"name": "r²SCAN with spin–orbit coupling, by second variation with a local stand-in for r²SCAN's exchange–correlation kernel in the spins' response", "program": "dft", "known_error": "Our tests hardly cover such a crystal, and so don't give its error."}, "notes": ["The crystal and its order are cubic, so to second order in the coupling no direction is favoured. The fourth-order constant that is left isn't calculated.", "Orbital moments are means over a site's atoms, within atomic spheres, in second variation, and positive where parallel to the atom's spin.", "The finest k-mesh has 343 points, with 44 empty bands and a smearing of 0.05 eV.", "The remaining notes are on the crystal's structure and ground state.", "r²SCAN can choose the wrong magnetic order, or give one to a crystal that really has none."], "caution": "Some of these results are doubtful; see the notes after them.", "values": {"anisotropy_constant_MJ_per_m3": null, "spin_magnetisation_T": 0.62, "orbital_moments_μB": {"spins along a": {"Ti": -0.009, "Al": 0.002}}}, "structure": {"cell": {"a": 6.101}, "sites": [["Ti", "4a", 0, 0, 0], ["Cr", "4c", 0.25, 0.25, 0.25], ["Ru", "4d", 0.75, 0.75, 0.75], ["Al", "4b", 0.5, 0.5, 0.5]], "relaxed_in": "r²SCAN", "starting_structure": "a calculated one from the Open Quantum Materials Database"}, "ground_state": {"method": "r²SCAN", "program": "dft", "energy_above_hull_meV_per_atom": 0, "magnetic_order": "ferromagnetic"}, "notes_on_the_results": {"notes": ["These values may be far off, even in sign, since it is an insulator whose Ti has 0 of one spin's d orbitals, and none of the other's, over 80% full.", "Spin–orbit coupling is added to the collinear state by second variation. In r²SCAN the spin moments within atomic spheres are Ti −0.23, Cr 2.99, Ru 0.09, Al −0.04 μB. Without spin–orbit coupling, and on a rough k-mesh, the gap is about 0.2 eV.", "The remaining notes are on the crystal's structure and ground state.", "Calculated moments can open a gap as narrow as this crystal's in one that is really a metal, as r²SCAN's do in TaSe₂, though a real gap may also be wider."]}, "run_times": {"this_property": ["r²SCAN single point with force-theorem magnetic anisotropy (4 atoms, 7×7×7 k-mesh, spin-polarised): 14 s on 4 vCPUs (AMD EPYC)."]}}